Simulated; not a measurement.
{"formula": "Co2Ir", "space_group": "C2/m", "property": "plasma frequency and Fermi velocity", "method": {"name": "r²SCAN", "program": "The DFT code and BoltzTraP2 26.3.1", "known_error": "In our tests on 28 metals, its plasma frequencies missed the measured ones by 13% in the median and were mostly too high, most of all in the magnets Fe and FeSn, at 1.7 and 2.6 times the measured."}, "notes": ["BoltzTraP2 interpolated the bands from 2018 irreducible k-points. The sums over the Fermi surface are at 300 K, without spin–orbit coupling. The plasma frequency is Drude's, unscreened. All electrons are taken to have one mean free path λ, which isn't calculated. Correlations that make electrons heavier are left out.", "These are the figures of the magnetic order that is given, and can change much with that order.", "The remaining notes are on the crystal's structure and ground state.", "r²SCAN puts the magnetic metals Cr, Fe and Co too low in energy beside many of their compounds, so one that has been made can seem unstable, most of all where that element is among its competing phases.", "The magnetic orders were compared without spin–orbit coupling, which is strong on Ir, and can change which is lowest.", "r²SCAN can give a metal moments that are too large, or that the real one lacks, and can choose the wrong order."], "caution": "The crystal's structure or ground state is in some doubt; see the notes after the results.", "values": {"plasma_frequency_eV": 5.99, "rms_fermi_velocity_1e5_m_per_s": 4.54, "resistivity_times_mean_free_path_1e-16_ohm_m2": 7.14, "lowest_plasma_frequency_eV": 5.53, "highest_plasma_frequency_eV": 6.31, "resistivity_times_mean_free_path_along_best_axis_1e-16_ohm_m2": 6.26, "resistivity_times_mean_free_path_along_worst_axis_1e-16_ohm_m2": 8.42, "spin_polarisation_of_current_percent": 16}, "structure": {"cell": {"a": 8.138, "b": 3.68, "c": 5.185, "beta": 107.5}, "sites": [["Co", "2a", 0, 0, 0], ["Co", "2c", 0, 0, 0.5], ["Co", "4i", 0.3322, 0, 0.1625], ["Ir", "4i", 0.3375, 0, 0.6769]], "relaxed_in": "r²SCAN", "starting_structure": "a calculated one from the Alexandria database"}, "ground_state": {"method": "r²SCAN", "program": "dft", "energy_above_hull_meV_per_atom": 51, "magnetic_order": "ferromagnetic"}, "notes_on_the_results": {"notes": ["The plasma frequency is 6.31 eV along b, 6.09 at 21° from [101] and 5.53 at 5° from [10−1], with a root mean square of 5.99.", "The resistivity times λ is 6.26 × 10⁻¹⁶ Ω m² along b, 7.04 at 21° from [101] and 8.42 at 5° from [10−1], with a harmonic mean of 7.14.", "The mean plasma frequency is 4.55 eV for the majority spin and 3.89 eV for the minority spin, which add in squares. In these sums the two spins have 0.19 and 0.63 states per eV and atom, with root-mean-square velocities of 7.20 and 3.36 × 10⁵ m/s. With one relaxation time, the current's spin polarisation is 16%, in favour of the majority spin.", "The remaining notes are on the crystal's structure and ground state.", "Another structure of this formula, one from Alexandria in space group Cm, lies 30 meV per atom below the crystal."]}, "run_times": {"this_property": ["r²SCAN single point with band energies, 9 runs (6 atoms, 1,280 k-points, spin-polarised): from 20 s (bands at 504 k-points) to 35 s (bands at 427 k-points) on 16 vCPUs (AMD EPYC), summing to 3.8 min.", "BoltzTraP2, band interpolation and Boltzmann transport, 3 runs (6 atoms, 15 bands): from 28 s (854 irreducible k-points) to 43 s (2,018 irreducible k-points) on 4 vCPUs (AMD EPYC), summing to 1.7 min.", "Together these used 67 vCPU-minutes."]}}